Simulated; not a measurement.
{"formula": "TlB3O5", "space_group": "P2_12_12_1", "property": "Bader charges", "method": {"name": "r²SCAN, with Bader's analysis of the density", "program": "our DFT code", "known_error": "In our tests on over 100 crystals, our DFT code's and VASP's mean charges of an element differed by 0.01 e in the median, and by about 0.3 e at most, in perchlorates, where our DFT code's match a calculation with all the electrons."}, "notes": ["A Bader charge is not an oxidation state: in a salt it's usually smaller, and in an alloy it also counts how the atoms share the space.", "Our own script averages the atoms' charges, and gives any maximum of the density on a bond between two like atoms of a non-metal or metalloid to those atoms.", "The values leave out spin–orbit coupling.", "The remaining notes are on the crystal's structure and ground state.", "The gap in r²SCAN is typically 20 to 30% too narrow, by our tests.", "With spin–orbit coupling a gap in r²SCAN is usually too narrow, so it needn't be nearer the real one than the gap without."], "structure": {"cell": {"a": 5.221, "b": 8.268, "c": 10.252}, "sites": [["Tl", "4a", 0.0317, 0.23, 0.3693], ["B", "4a", 0.0398, 0.9328, 0.6916], ["B", "4a", 0.1014, 0.1485, 0.8541], ["B", "4a", 0.195, 0.6163, 0.4581], ["O", "4a", 0.0513, 0.5519, 0.5545], ["O", "4a", 0.0642, 0.7712, 0.7104], ["O", "4a", 0.1472, 0.493, 0.891], ["O", "4a", 0.1834, 0.7733, 0.4195], ["O", "4a", 0.2026, 0.0361, 0.7554]], "relaxed_in": "r²SCAN", "starting_structure": "a measured one from the Crystallography Open Database"}, "values": {"mean_charges_e": {"Tl": 0.83, "B": 2.43, "O": -1.63}, "mean_basin_volumes_Å3": {"Tl": 30.3, "B": 1.4, "O": 15.2}}, "ground_state": {"method": "r²SCAN", "program": "our DFT code", "energy_above_hull_meV_per_atom": 0, "magnetic_order": "none"}, "run_times": {"this_property": ["Our DFT code, r²SCAN single point with Bader charges (36 atoms, 90 k-points): 23 s on 16 vCPUs (AMD EPYC)."]}}